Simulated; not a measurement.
{"material": "amorphous Si₀.₇Ga₀.₃O₁.₈₅ on GaN", "family": "amorphous insulators on GaN and silicon carbide", "design": {"channel": "GaN", "host": "Si", "guest": "Ga", "share": 0.3, "nitrogen": 0}, "what": "one periodic stack of amorphous Si₀.₇Ga₀.₃O₁.₈₅ and GaN(0001), with two interfaces", "formula": "Ga132H18N120O83Si28", "method": "Quenched from the melt with the learned potential PET-MAD, and partly relaxed in r²SCAN with the channel's inner planes held. The barriers use this stack's line-up, HSE06 edges for the channel, and dielectric-dependent PBE0 edges for the vibrating glass. The channel is two mirrored halves, whose backs are capped with hydrogen and face each other across a gap.", "check_against_measurements": {"summary": "Barriers for holes were compared with 18 photoemission values from three groups, mostly of simple oxides on GaN. A change of insulator within one group's values was 0.63 eV off, against 1.03 eV for predicting no change, but among the metal oxides alone it was hardly better than predicting no change. Barriers for electrons failed the same check (1.6 eV off, no better than no change), and oxynitrides, the interface's own dipole and the other properties are unchecked.", "properties": {"barrier for holes": {"bar": "missed, with an error in a change of 0.63 eV, where 0.5 was allowed and predicting no change gives 1.03", "least_change_taken_as_resolved": "0.65 eV"}}, "failed": {"barrier for electrons": "an error in a change of 1.63 eV, against a bar of 0.50 and 1.60 for predicting no change"}}, "known_limit": "Against 12 measured cases on GaN and SiC, ten of this method's conduction edges were within about 0.8 eV, as often high as low. MgO's was about 3 eV too low, and that of an oxide of Al and Ti 1.5 eV too high. So a change in the barrier for electrons between insulators was no better than predicting none.", "caveats": ["By our own rule, a cell is partly crystallised if its cations' strongest Bragg peak is over half a perfect crystal's. Glassy ones have 0.15 to 0.4 of it, and some lie between.", "The hybrid's gaps of these glasses can miss those of real films by about 2 eV either way. Silica's is 9.9 eV against a measured 8.9 (Afanas'ev and Stesmans, 2000), and MgO's barriers on GaN are 2.3 eV for holes and 0.1 for electrons, against a measured 1.2 and 2.8 (Supardan and colleagues, 2019)."], "against_photoemission": "This very pair wasn't compared. In the check's SiO₂ on GaN, the barrier for holes is within 0.1 eV of the median of 2 series of measurements (whose values span 1.2 eV). This design may miss by another amount.", "quench_ps": 13.8, "partly_crystallised": false, "strongest_bragg_peak_of_the_cations": 0.201, "barriers_ev": {"electrons": 3.053, "holes": 1.855}, "r2scan_gap_at_one_k_point_ev": 1.986, "largest_force_left_ev_angstrom": 0.152, "structure_from_learned_potential": {"lattice_angstrom": [[9.567, 5.524, 0.0], [-9.567, 5.524, 0.0], [0.0, 0.0, 46.601]], "sites_fractional": [["Ga", 0.0024, 0.5089, 0.6019], ["Ga", 0.1657, 0.8328, 0.5973], ["Ga", 0.0019, 0.0059, 0.6012], ["Ga", 0.168, 0.3385, 0.6018], ["Ga", 0.3328, 0.6672, 0.6037], ["Ga", 0.3362, 0.1731, 0.6001], ["Ga", 0.4973, 0.5139, 0.6016], ["Ga", 0.6736, 0.8433, 0.6014], ["Ga", 0.4992, 0.0028, 0.6021], ["Ga", 0.6664, 0.3356, 0.6021], ["Ga", 0.8259, 0.6575, 0.6041], ["Ga", 0.8332, 0.1708, 0.6023], ["N", 0.1691, 0.6714, 0.5867], ["N", 0.3307, 0.0027, 0.5876], ["N", 0.1688, 0.1707, 0.5878], ["N", 0.3297, 0.5032, 0.5866], ["N", 0.502, 0.8363, 0.5898], ["N", 0.5011, 0.3435, 0.589], ["N", 0.6716, 0.675, 0.5883], ["N", 0.8363, 0.006, 0.5869], ["N", 0.6653, 0.1686, 0.5884], ["N", 0.8309, 0.5005, 0.5875], ["N", 0.9951, 0.8305, 0.591], ["N", 0.0003, 0.3395, 0.5894], ["Ga", 0.1673, 0.666, 0.5455], ["Ga", 0.3339, 0.0008, 0.5455], ["Ga", 0.1671, 0.1678, 0.5461], ["Ga", 0.3329, 0.5005, 0.5459], ["Ga", 0.4998, 0.8329, 0.5471], ["Ga", 0.501, 0.3358, 0.5466], ["Ga", 0.6675, 0.6677, 0.5465], ["Ga", 0.8331, 0.0007, 0.5458], ["Ga", 0.667, 0.1672, 0.5466], ["Ga", 0.8329, 0.5002, 0.5463], ["Ga", 0.9977, 0.8322, 0.5467], ["Ga", 0.0001, 0.3342, 0.5469], ["N", 0.0, 0.5, 0.5326], ["N", 0.1667, 0.8333, 0.5326], ["N", 0.0, 0.0, 0.5326], ["N", 0.1667, 0.3333, 0.5326], ["N", 0.3333, 0.6667, 0.5326], ["N", 0.3333, 0.1667, 0.5326], ["N", 0.5, 0.5, 0.5326], ["N", 0.6667, 0.8333, 0.5326], ["N", 0.5, 0.0, 0.5326], ["N", 0.6667, 0.3333, 0.5326], ["N", 0.8333, 0.6667, 0.5326], ["N", 0.8333, 0.1667, 0.5326], ["Ga", 0.0, 0.5, 0.4906], ["Ga", 0.1667, 0.8333, 0.4906], ["Ga", 0.0, 0.0, 0.4906], ["Ga", 0.1667, 0.3333, 0.4906], ["Ga", 0.3333, 0.6667, 0.4906], ["Ga", 0.3333, 0.1667, 0.4906], ["Ga", 0.5, 0.5, 0.4906], ["Ga", 0.6667, 0.8333, 0.4906], ["Ga", 0.5, 0.0, 0.4906], ["Ga", 0.6667, 0.3333, 0.4906], ["Ga", 0.8333, 0.6667, 0.4906], ["Ga", 0.8333, 0.1667, 0.4906], ["N", 0.1667, 0.6667, 0.4769], ["N", 0.3333, 1.0, 0.4769], ["N", 0.1667, 0.1667, 0.4769], ["N", 0.3333, 0.5, 0.4769], ["N", 0.5, 0.8333, 0.4769], ["N", 0.5, 0.3333, 0.4769], ["N", 0.6667, 0.6667, 0.4769], ["N", 0.8333, 1.0, 0.4769], ["N", 0.6667, 0.1667, 0.4769], ["N", 0.8333, 0.5, 0.4769], ["N", 0.0, 0.8333, 0.4769], ["N", 1.0, 0.3333, 0.4769], ["Ga", 0.1667, 0.6667, 0.4349], ["Ga", 0.3333, 1.0, 0.4349], ["Ga", 0.1667, 0.1667, 0.4349], ["Ga", 0.3333, 0.5, 0.4349], ["Ga", 0.5, 0.8333, 0.4349], ["Ga", 0.5, 0.3333, 0.4349], ["Ga", 0.6667, 0.6667, 0.4349], ["Ga", 0.8333, 1.0, 0.4349], ["Ga", 0.6667, 0.1667, 0.4349], ["Ga", 0.8333, 0.5, 0.4349], ["Ga", 0.0, 0.8333, 0.4349], ["Ga", 1.0, 0.3333, 0.4349], ["N", 0.0, 0.5, 0.4212], ["N", 0.1667, 0.8333, 0.4212], ["N", 0.0, 0.0, 0.4212], ["N", 0.1667, 0.3333, 0.4212], ["N", 0.3333, 0.6667, 0.4212], ["N", 0.3333, 0.1667, 0.4212], ["N", 0.5, 0.5, 0.4212], ["N", 0.6667, 0.8333, 0.4212], ["N", 0.5, 0.0, 0.4212], ["N", 0.6667, 0.3333, 0.4212], ["N", 0.8333, 0.6667, 0.4212], ["N", 0.8333, 0.1667, 0.4212], ["Ga", 0.0, 0.5, 0.3792], ["Ga", 0.1667, 0.8333, 0.3792], ["Ga", 0.0, 0.0, 0.3792], ["Ga", 0.1667, 0.3333, 0.3792], ["Ga", 0.3333, 0.6667, 0.3792], ["Ga", 0.3333, 0.1667, 0.3792], ["Ga", 0.5, 0.5, 0.3792], ["Ga", 0.6667, 0.8333, 0.3792], ["Ga", 0.5, 0.0, 0.3792], ["Ga", 0.6667, 0.3333, 0.3792], ["Ga", 0.8333, 0.6667, 0.3792], ["Ga", 0.8333, 0.1667, 0.3792], ["N", 0.1667, 0.6667, 0.3654], ["N", 0.3333, 1.0, 0.3654], ["N", 0.1667, 0.1667, 0.3654], ["N", 0.3333, 0.5, 0.3654], ["N", 0.5, 0.8333, 0.3654], ["N", 0.5, 0.3333, 0.3654], ["N", 0.6667, 0.6667, 0.3654], ["N", 0.8333, 1.0, 0.3654], ["N", 0.6667, 0.1667, 0.3654], ["N", 0.8333, 0.5, 0.3654], ["N", 0.0, 0.8333, 0.3654], ["N", 1.0, 0.3333, 0.3654], ["H", 0.3333, 1.0, 0.3435], ["H", 0.1667, 0.1667, 0.3435], ["H", 0.3333, 0.5, 0.3435], ["H", 0.5, 0.8333, 0.3435], ["H", 0.6667, 0.6667, 0.3435], ["H", 0.6667, 0.1667, 0.3435], ["H", 0.8333, 0.5, 0.3435], ["H", 0.0, 0.8333, 0.3435], ["H", 1.0, 0.3333, 0.3435], ["Ga", 0.9976, 0.5015, 0.9993], ["Ga", 0.1661, 0.8386, 0.9991], ["Ga", 0.9933, 0.994, 0.9977], ["Ga", 0.1607, 0.3348, 0.0], ["Ga", 0.3344, 0.6579, 0.0016], ["Ga", 0.3384, 0.1621, 0.999], ["Ga", 0.5068, 0.4952, 0.0021], ["Ga", 0.6683, 0.8352, 0.0018], ["Ga", 0.4983, 0.9946, 0.0034], ["Ga", 0.6673, 0.3365, 0.0012], ["Ga", 0.8316, 0.6681, 0.0005], ["Ga", 0.8329, 0.1666, 0.9964], ["N", 0.1694, 0.6693, 0.0117], ["N", 0.3333, 0.9991, 0.0146], ["N", 0.1668, 0.1644, 0.0094], ["N", 0.336, 0.4926, 0.0145], ["N", 0.4977, 0.8276, 0.0148], ["N", 0.4958, 0.3227, 0.0155], ["N", 0.6659, 0.6691, 0.0151], ["N", 0.8361, 0.0035, 0.0133], ["N", 0.667, 0.164, 0.0136], ["N", 0.8308, 0.5025, 0.0148], ["N", 0.9985, 0.8331, 0.0138], ["N", 0.9936, 0.3329, 0.0137], ["Ga", 0.1666, 0.6672, 0.0549], ["Ga", 0.3331, 0.0003, 0.0562], ["Ga", 0.1668, 0.1662, 0.0544], ["Ga", 0.334, 0.4988, 0.0561], ["Ga", 0.5, 0.8323, 0.0564], ["Ga", 0.4995, 0.3313, 0.0566], ["Ga", 0.667, 0.6672, 0.0563], ["Ga", 0.8345, 0.0017, 0.0552], ["Ga", 0.6682, 0.1668, 0.0554], ["Ga", 0.833, 0.5005, 0.056], ["Ga", 0.9995, 0.8333, 0.0555], ["Ga", 0.9979, 0.3329, 0.0553], ["N", 0.0, 0.5, 0.0695], ["N", 0.1667, 0.8333, 0.0695], ["N", 0.0, 0.0, 0.0695], ["N", 0.1667, 0.3333, 0.0695], ["N", 0.3333, 0.6667, 0.0695], ["N", 0.3333, 0.1667, 0.0695], ["N", 0.5, 0.5, 0.0695], ["N", 0.6667, 0.8333, 0.0695], ["N", 0.5, 0.0, 0.0695], ["N", 0.6667, 0.3333, 0.0695], ["N", 0.8333, 0.6667, 0.0695], ["N", 0.8333, 0.1667, 0.0695], ["Ga", 0.0, 0.5, 0.1115], ["Ga", 0.1667, 0.8333, 0.1115], ["Ga", 0.0, 0.0, 0.1115], ["Ga", 0.1667, 0.3333, 0.1115], ["Ga", 0.3333, 0.6667, 0.1115], ["Ga", 0.3333, 0.1667, 0.1115], ["Ga", 0.5, 0.5, 0.1115], ["Ga", 0.6667, 0.8333, 0.1115], ["Ga", 0.5, 0.0, 0.1115], ["Ga", 0.6667, 0.3333, 0.1115], ["Ga", 0.8333, 0.6667, 0.1115], ["Ga", 0.8333, 0.1667, 0.1115], ["N", 0.1667, 0.6667, 0.1252], ["N", 0.3333, 1.0, 0.1252], ["N", 0.1667, 0.1667, 0.1252], ["N", 0.3333, 0.5, 0.1252], ["N", 0.5, 0.8333, 0.1252], ["N", 0.5, 0.3333, 0.1252], ["N", 0.6667, 0.6667, 0.1252], ["N", 0.8333, 1.0, 0.1252], ["N", 0.6667, 0.1667, 0.1252], ["N", 0.8333, 0.5, 0.1252], ["N", 0.0, 0.8333, 0.1252], ["N", 1.0, 0.3333, 0.1252], ["Ga", 0.1667, 0.6667, 0.1672], ["Ga", 0.3333, 1.0, 0.1672], ["Ga", 0.1667, 0.1667, 0.1672], ["Ga", 0.3333, 0.5, 0.1672], ["Ga", 0.5, 0.8333, 0.1672], ["Ga", 0.5, 0.3333, 0.1672], ["Ga", 0.6667, 0.6667, 0.1672], ["Ga", 0.8333, 1.0, 0.1672], ["Ga", 0.6667, 0.1667, 0.1672], ["Ga", 0.8333, 0.5, 0.1672], ["Ga", 0.0, 0.8333, 0.1672], ["Ga", 1.0, 0.3333, 0.1672], ["N", 0.0, 0.5, 0.1809], ["N", 0.1667, 0.8333, 0.1809], ["N", 0.0, 0.0, 0.1809], ["N", 0.1667, 0.3333, 0.1809], ["N", 0.3333, 0.6667, 0.1809], ["N", 0.3333, 0.1667, 0.1809], ["N", 0.5, 0.5, 0.1809], ["N", 0.6667, 0.8333, 0.1809], ["N", 0.5, 0.0, 0.1809], ["N", 0.6667, 0.3333, 0.1809], ["N", 0.8333, 0.6667, 0.1809], ["N", 0.8333, 0.1667, 0.1809], ["Ga", 0.0, 0.5, 0.2229], ["Ga", 0.1667, 0.8333, 0.2229], ["Ga", 0.0, 0.0, 0.2229], ["Ga", 0.1667, 0.3333, 0.2229], ["Ga", 0.3333, 0.6667, 0.2229], ["Ga", 0.3333, 0.1667, 0.2229], ["Ga", 0.5, 0.5, 0.2229], ["Ga", 0.6667, 0.8333, 0.2229], ["Ga", 0.5, 0.0, 0.2229], ["Ga", 0.6667, 0.3333, 0.2229], ["Ga", 0.8333, 0.6667, 0.2229], ["Ga", 0.8333, 0.1667, 0.2229], ["N", 0.1667, 0.6667, 0.2367], ["N", 0.3333, 1.0, 0.2367], ["N", 0.1667, 0.1667, 0.2367], ["N", 0.3333, 0.5, 0.2367], ["N", 0.5, 0.8333, 0.2367], ["N", 0.5, 0.3333, 0.2367], ["N", 0.6667, 0.6667, 0.2367], ["N", 0.8333, 1.0, 0.2367], ["N", 0.6667, 0.1667, 0.2367], ["N", 0.8333, 0.5, 0.2367], ["N", 0.0, 0.8333, 0.2367], ["N", 1.0, 0.3333, 0.2367], ["H", 0.3333, 1.0, 0.2586], ["H", 0.1667, 0.1667, 0.2586], ["H", 0.3333, 0.5, 0.2586], ["H", 0.5, 0.8333, 0.2586], ["H", 0.6667, 0.6667, 0.2586], ["H", 0.6667, 0.1667, 0.2586], ["H", 0.8333, 0.5, 0.2586], ["H", 0.0, 0.8333, 0.2586], ["H", 1.0, 0.3333, 0.2586], ["Ga", 0.7786, 0.83, 0.9368], ["Ga", 0.9272, 0.8576, 0.7336], ["O", 0.3667, 0.4184, 0.6812], ["O", 0.5942, 0.6632, 0.6941], ["O", 0.0272, 0.7177, 0.8646], ["O", 0.2131, 0.9266, 0.6619], ["O", 0.8152, 0.6983, 0.9616], ["O", 0.4797, 0.4743, 0.7346], ["O", 0.4821, 0.9736, 0.9636], ["O", 0.3611, 0.784, 0.7671], ["Si", 0.8416, 0.3452, 0.8259], ["Si", 0.8313, 0.1926, 0.9246], ["O", 0.1603, 0.1541, 0.8505], ["O", 0.8918, 0.3607, 0.9207], ["O", 0.0722, 0.3048, 0.7695], ["O", 0.8428, 0.5107, 0.6833], ["O", 0.9092, 0.3963, 0.793], ["O", 0.67, 0.8668, 0.9623], ["O", 0.6701, 0.3406, 0.6409], ["Si", 0.306, 0.6813, 0.8986], ["O", 0.0219, 0.431, 0.6811], ["Ga", 0.4538, 0.3328, 0.7558], ["O", 0.0517, 0.8567, 0.9134], ["O", 0.4532, 0.8045, 0.9104], ["O", 0.8965, 0.0528, 0.7839], ["O", 0.336, 0.1063, 0.828], ["Si", 0.9947, 0.5537, 0.6706], ["O", 0.5907, 0.4257, 0.6868], ["O", 0.053, 0.9285, 0.8161], ["Si", 0.0507, 0.143, 0.7062], ["Si", 0.2833, 0.4898, 0.9446], ["O", 0.7471, 0.6101, 0.6434], ["O", 0.9875, 0.5738, 0.6366], ["O", 0.6186, 0.6483, 0.9272], ["O", 0.1869, 0.1175, 0.9277], ["O", 0.324, 0.6642, 0.8651], ["Ga", 0.6483, 0.6982, 0.6577], ["O", 0.1892, 0.725, 0.9055], ["O", 0.7318, 0.8768, 0.6434], ["Si", 0.8852, 0.6305, 0.8464], ["O", 0.1716, 0.1311, 0.69], ["O", 0.4582, 0.0252, 0.7922], ["O", 0.6608, 0.1182, 0.9185], ["O", 0.005, 0.0351, 0.6396], ["Si", 0.1329, 0.8474, 0.692], ["O", 0.9886, 0.8114, 0.7648], ["O", 0.4263, 0.708, 0.8149], ["Si", 0.6802, 0.5681, 0.9443], ["O", 0.043, 0.0795, 0.739], ["O", 0.2275, 0.7802, 0.8152], ["O", 0.4888, 0.595, 0.6363], ["Si", 0.3461, 0.2469, 0.9302], ["O", 0.8346, 0.1463, 0.6408], ["O", 0.6311, 0.9342, 0.776], ["O", 0.7786, 0.7992, 0.7957], ["O", 0.9078, 0.1517, 0.9006], ["Si", 0.0452, 0.4347, 0.7733], ["Ga", 0.3057, 0.5368, 0.663], ["Ga", 0.5282, 0.2065, 0.804], ["O", 0.9638, 0.9618, 0.9567], ["O", 0.8557, 0.1605, 0.9576], ["Ga", 0.2597, 0.2514, 0.6617], ["O", 0.3517, 0.3886, 0.9409], ["O", 0.2543, 0.9531, 0.8738], ["O", 0.7104, 0.309, 0.9632], ["Si", 0.7594, 0.8167, 0.8677], ["O", 0.4678, 0.009, 0.6398], ["O", 0.3763, 0.1651, 0.7405], ["Si", 0.1145, 0.4549, 0.7104], ["O", 0.0949, 0.2999, 0.713], ["O", 0.7845, 0.6865, 0.8589], ["O", 0.2538, 0.5309, 0.9137], ["O", 0.3793, 0.645, 0.9623], ["O", 0.3517, 0.1746, 0.6411], ["O", 0.151, 0.4041, 0.9649], ["Si", 0.4677, 0.7687, 0.8475], ["Ga", 0.2849, 0.1333, 0.8728], ["O", 0.5041, 0.0173, 0.7371], ["Si", 0.4927, 0.9405, 0.7675], ["Ga", 0.5046, 0.8315, 0.9464], ["Si", 0.3932, 0.0537, 0.7217], ["O", 0.8112, 0.8727, 0.8998], ["O", 0.8487, 0.4694, 0.8466], ["Si", 0.128, 0.8111, 0.8894], ["O", 0.5954, 0.7573, 0.8605], ["O", 0.5174, 0.3503, 0.7906], ["Ga", 0.3498, 0.9391, 0.8325], ["O", 0.4905, 0.9262, 0.8488], ["O", 0.1038, 0.692, 0.6873], ["Si", 0.3753, 0.0522, 0.6584], ["O", 0.2414, 0.9152, 0.7184], ["O", 0.9037, 0.6627, 0.8124], ["O", 0.446, 0.1115, 0.6892], ["O", 0.1999, 0.3514, 0.6407], ["Si", 0.1738, 0.0871, 0.8202], ["O", 0.1775, 0.1655, 0.7904], ["O", 0.0497, 0.4833, 0.7398], ["Si", 0.0957, 0.9596, 0.9408], ["Si", 0.7106, 0.4641, 0.6632], ["Si", 0.7594, 0.905, 0.774], ["Si", 0.9289, 0.8016, 0.7966], ["Si", 0.8714, 0.0349, 0.6541], ["O", 0.6775, 0.2348, 0.823], ["Si", 0.5073, 0.4978, 0.701], ["O", 0.5853, 0.4666, 0.9697], ["O", 0.2698, 0.5678, 0.701], ["O", 0.9206, 0.2718, 0.8409], ["Si", 0.0474, 0.152, 0.7709], ["O", 0.4078, 0.2557, 0.8982], ["O", 0.2732, 0.6476, 0.64], ["Ga", 0.8944, 0.1283, 0.8625], ["O", 0.7527, 0.4964, 0.9256], ["O", 0.8452, 0.9601, 0.8486], ["O", 0.4203, 0.1936, 0.9545], ["O", 0.9632, 0.542, 0.9631], ["Ga", 0.5602, 0.1467, 0.945], ["O", 0.1806, 0.9256, 0.9643], ["O", 0.7704, 0.8614, 0.7415], ["O", 0.1795, 0.5466, 0.7906], ["Si", 0.2957, 0.703, 0.7974], ["O", 0.9023, 0.0581, 0.6885], ["O", 0.9871, 0.8431, 0.6989], ["Si", 0.8399, 0.4359, 0.9425]]}, "structure_after_r2scan": {"lattice_angstrom": [[9.567, 5.524, 0.0], [-9.567, 5.524, 0.0], [0.0, 0.0, 46.601]], "sites_fractional": [["Ga", 0.0027, 0.5076, 0.6021], ["Ga", 0.1665, 0.8318, 0.5982], ["Ga", 0.0026, 0.0049, 0.6011], ["Ga", 0.1703, 0.3379, 0.603], ["Ga", 0.3329, 0.6662, 0.604], ["Ga", 0.3373, 0.1719, 0.601], ["Ga", 0.4976, 0.5114, 0.602], ["Ga", 0.6746, 0.8427, 0.6015], ["Ga", 0.5006, 0.0018, 0.6022], ["Ga", 0.6685, 0.3348, 0.6015], ["Ga", 0.8273, 0.6584, 0.6034], ["Ga", 0.8343, 0.1694, 0.6028], ["N", 0.1702, 0.6705, 0.5871], ["N", 0.3316, 0.0019, 0.588], ["N", 0.1706, 0.1707, 0.5883], ["N", 0.3309, 0.5025, 0.5871], ["N", 0.5028, 0.8353, 0.5899], ["N", 0.5022, 0.3417, 0.5892], ["N", 0.6709, 0.6736, 0.5883], ["N", 0.837, 0.0052, 0.5869], ["N", 0.6671, 0.1676, 0.5884], ["N", 0.8333, 0.5012, 0.5873], ["N", 0.9967, 0.8304, 0.5904], ["N", 0.0021, 0.3385, 0.59], ["Ga", 0.1676, 0.6663, 0.5458], ["Ga", 0.3337, 0.0008, 0.5458], ["Ga", 0.1675, 0.1682, 0.5464], ["Ga", 0.3328, 0.5004, 0.5463], ["Ga", 0.5, 0.8329, 0.5472], ["Ga", 0.5008, 0.3355, 0.5468], ["Ga", 0.6672, 0.6677, 0.5466], ["Ga", 0.8332, 0.0007, 0.5459], ["Ga", 0.6673, 0.167, 0.5466], ["Ga", 0.8334, 0.5004, 0.5462], ["Ga", 0.9983, 0.8323, 0.5467], ["Ga", 0.0006, 0.3342, 0.5473], ["N", 0.0, 0.5, 0.5326], ["N", 0.1667, 0.8333, 0.5326], ["N", 0.0, 0.0, 0.5326], ["N", 0.1667, 0.3333, 0.5326], ["N", 0.3333, 0.6667, 0.5326], ["N", 0.3333, 0.1667, 0.5326], ["N", 0.5, 0.5, 0.5326], ["N", 0.6667, 0.8333, 0.5326], ["N", 0.5, 0.0, 0.5326], ["N", 0.6667, 0.3333, 0.5326], ["N", 0.8333, 0.6667, 0.5326], ["N", 0.8333, 0.1667, 0.5326], ["Ga", 0.0, 0.5, 0.4906], ["Ga", 0.1667, 0.8333, 0.4906], ["Ga", 0.0, 0.0, 0.4906], ["Ga", 0.1667, 0.3333, 0.4906], ["Ga", 0.3333, 0.6667, 0.4906], ["Ga", 0.3333, 0.1667, 0.4906], ["Ga", 0.5, 0.5, 0.4906], ["Ga", 0.6667, 0.8333, 0.4906], ["Ga", 0.5, 0.0, 0.4906], ["Ga", 0.6667, 0.3333, 0.4906], ["Ga", 0.8333, 0.6667, 0.4906], ["Ga", 0.8333, 0.1667, 0.4906], ["N", 0.1667, 0.6667, 0.4769], ["N", 0.3333, 1.0, 0.4769], ["N", 0.1667, 0.1667, 0.4769], ["N", 0.3333, 0.5, 0.4769], ["N", 0.5, 0.8333, 0.4769], ["N", 0.5, 0.3333, 0.4769], ["N", 0.6667, 0.6667, 0.4769], ["N", 0.8333, 1.0, 0.4769], ["N", 0.6667, 0.1667, 0.4769], ["N", 0.8333, 0.5, 0.4769], ["N", 0.0, 0.8333, 0.4769], ["N", 1.0, 0.3333, 0.4769], ["Ga", 0.1667, 0.6667, 0.4349], ["Ga", 0.3333, 1.0, 0.4349], ["Ga", 0.1667, 0.1667, 0.4349], ["Ga", 0.3333, 0.5, 0.4349], ["Ga", 0.5, 0.8333, 0.4349], ["Ga", 0.5, 0.3333, 0.4349], ["Ga", 0.6667, 0.6667, 0.4349], ["Ga", 0.8333, 1.0, 0.4349], ["Ga", 0.6667, 0.1667, 0.4349], ["Ga", 0.8333, 0.5, 0.4349], ["Ga", 0.0, 0.8333, 0.4349], ["Ga", 1.0, 0.3333, 0.4349], ["N", 0.0, 0.5, 0.4212], ["N", 0.1667, 0.8333, 0.4212], ["N", 0.0, 0.0, 0.4212], ["N", 0.1667, 0.3333, 0.4212], ["N", 0.3333, 0.6667, 0.4212], ["N", 0.3333, 0.1667, 0.4212], ["N", 0.5, 0.5, 0.4212], ["N", 0.6667, 0.8333, 0.4212], ["N", 0.5, 0.0, 0.4212], ["N", 0.6667, 0.3333, 0.4212], ["N", 0.8333, 0.6667, 0.4212], ["N", 0.8333, 0.1667, 0.4212], ["Ga", 0.0, 0.5, 0.3792], ["Ga", 0.1667, 0.8333, 0.3792], ["Ga", 0.0, 0.0, 0.3792], ["Ga", 0.1667, 0.3333, 0.3792], ["Ga", 0.3333, 0.6667, 0.3792], ["Ga", 0.3333, 0.1667, 0.3792], ["Ga", 0.5, 0.5, 0.3792], ["Ga", 0.6667, 0.8333, 0.3792], ["Ga", 0.5, 0.0, 0.3792], ["Ga", 0.6667, 0.3333, 0.3792], ["Ga", 0.8333, 0.6667, 0.3792], ["Ga", 0.8333, 0.1667, 0.3792], ["N", 0.1667, 0.6667, 0.3654], ["N", 0.3333, 1.0, 0.3654], ["N", 0.1667, 0.1667, 0.3654], ["N", 0.3333, 0.5, 0.3654], ["N", 0.5, 0.8333, 0.3654], ["N", 0.5, 0.3333, 0.3654], ["N", 0.6667, 0.6667, 0.3654], ["N", 0.8333, 1.0, 0.3654], ["N", 0.6667, 0.1667, 0.3654], ["N", 0.8333, 0.5, 0.3654], ["N", 0.0, 0.8333, 0.3654], ["N", 1.0, 0.3333, 0.3654], ["H", 0.3333, 1.0, 0.3435], ["H", 0.1667, 0.1667, 0.3435], ["H", 0.3333, 0.5, 0.3435], ["H", 0.5, 0.8333, 0.3435], ["H", 0.6667, 0.6667, 0.3435], ["H", 0.6667, 0.1667, 0.3435], ["H", 0.8333, 0.5, 0.3435], ["H", 0.0, 0.8333, 0.3435], ["H", 1.0, 0.3333, 0.3435], ["Ga", 0.9966, 0.4978, 0.9991], ["Ga", 0.1659, 0.8349, 0.9993], ["Ga", 0.9926, 0.9909, 0.9975], ["Ga", 0.1609, 0.3309, 0.0002], ["Ga", 0.3345, 0.6541, 0.0012], ["Ga", 0.3378, 0.1589, 0.9993], ["Ga", 0.5075, 0.4918, 0.0021], ["Ga", 0.668, 0.8327, 0.0015], ["Ga", 0.4976, 0.991, 0.0031], ["Ga", 0.6658, 0.3347, 0.0], ["Ga", 0.8319, 0.6656, 0.0004], ["Ga", 0.8329, 0.1642, 0.9966], ["N", 0.1691, 0.6655, 0.0115], ["N", 0.3332, 0.9958, 0.0147], ["N", 0.1659, 0.1604, 0.0097], ["N", 0.3363, 0.4897, 0.0145], ["N", 0.4975, 0.8242, 0.0147], ["N", 0.495, 0.3194, 0.0157], ["N", 0.6663, 0.6668, 0.0148], ["N", 0.8355, 0.0006, 0.0133], ["N", 0.6662, 0.1618, 0.0133], ["N", 0.8307, 0.4995, 0.0144], ["N", 0.9985, 0.8308, 0.0139], ["N", 0.9945, 0.3306, 0.0137], ["Ga", 0.1666, 0.6667, 0.0548], ["Ga", 0.3332, 0.0001, 0.0561], ["Ga", 0.1666, 0.1656, 0.0544], ["Ga", 0.334, 0.4984, 0.056], ["Ga", 0.4999, 0.832, 0.0563], ["Ga", 0.4996, 0.331, 0.0566], ["Ga", 0.6671, 0.6671, 0.0561], ["Ga", 0.8344, 0.0013, 0.0551], ["Ga", 0.6679, 0.1668, 0.0551], ["Ga", 0.8327, 0.5, 0.0557], ["Ga", 0.9994, 0.8331, 0.0554], ["Ga", 0.998, 0.3327, 0.0552], ["N", 0.0, 0.5, 0.0695], ["N", 0.1667, 0.8333, 0.0695], ["N", 0.0, 0.0, 0.0695], ["N", 0.1667, 0.3333, 0.0695], ["N", 0.3333, 0.6667, 0.0695], ["N", 0.3333, 0.1667, 0.0695], ["N", 0.5, 0.5, 0.0695], ["N", 0.6667, 0.8333, 0.0695], ["N", 0.5, 0.0, 0.0695], ["N", 0.6667, 0.3333, 0.0695], ["N", 0.8333, 0.6667, 0.0695], ["N", 0.8333, 0.1667, 0.0695], ["Ga", 0.0, 0.5, 0.1115], ["Ga", 0.1667, 0.8333, 0.1115], ["Ga", 0.0, 0.0, 0.1115], ["Ga", 0.1667, 0.3333, 0.1115], ["Ga", 0.3333, 0.6667, 0.1115], ["Ga", 0.3333, 0.1667, 0.1115], ["Ga", 0.5, 0.5, 0.1115], ["Ga", 0.6667, 0.8333, 0.1115], ["Ga", 0.5, 0.0, 0.1115], ["Ga", 0.6667, 0.3333, 0.1115], ["Ga", 0.8333, 0.6667, 0.1115], ["Ga", 0.8333, 0.1667, 0.1115], ["N", 0.1667, 0.6667, 0.1252], ["N", 0.3333, 1.0, 0.1252], ["N", 0.1667, 0.1667, 0.1252], ["N", 0.3333, 0.5, 0.1252], ["N", 0.5, 0.8333, 0.1252], ["N", 0.5, 0.3333, 0.1252], ["N", 0.6667, 0.6667, 0.1252], ["N", 0.8333, 1.0, 0.1252], ["N", 0.6667, 0.1667, 0.1252], ["N", 0.8333, 0.5, 0.1252], ["N", 0.0, 0.8333, 0.1252], ["N", 1.0, 0.3333, 0.1252], ["Ga", 0.1667, 0.6667, 0.1672], ["Ga", 0.3333, 1.0, 0.1672], ["Ga", 0.1667, 0.1667, 0.1672], ["Ga", 0.3333, 0.5, 0.1672], ["Ga", 0.5, 0.8333, 0.1672], ["Ga", 0.5, 0.3333, 0.1672], ["Ga", 0.6667, 0.6667, 0.1672], ["Ga", 0.8333, 1.0, 0.1672], ["Ga", 0.6667, 0.1667, 0.1672], ["Ga", 0.8333, 0.5, 0.1672], ["Ga", 0.0, 0.8333, 0.1672], ["Ga", 1.0, 0.3333, 0.1672], ["N", 0.0, 0.5, 0.1809], ["N", 0.1667, 0.8333, 0.1809], ["N", 0.0, 0.0, 0.1809], ["N", 0.1667, 0.3333, 0.1809], ["N", 0.3333, 0.6667, 0.1809], ["N", 0.3333, 0.1667, 0.1809], ["N", 0.5, 0.5, 0.1809], ["N", 0.6667, 0.8333, 0.1809], ["N", 0.5, 0.0, 0.1809], ["N", 0.6667, 0.3333, 0.1809], ["N", 0.8333, 0.6667, 0.1809], ["N", 0.8333, 0.1667, 0.1809], ["Ga", 0.0, 0.5, 0.2229], ["Ga", 0.1667, 0.8333, 0.2229], ["Ga", 0.0, 0.0, 0.2229], ["Ga", 0.1667, 0.3333, 0.2229], ["Ga", 0.3333, 0.6667, 0.2229], ["Ga", 0.3333, 0.1667, 0.2229], ["Ga", 0.5, 0.5, 0.2229], ["Ga", 0.6667, 0.8333, 0.2229], ["Ga", 0.5, 0.0, 0.2229], ["Ga", 0.6667, 0.3333, 0.2229], ["Ga", 0.8333, 0.6667, 0.2229], ["Ga", 0.8333, 0.1667, 0.2229], ["N", 0.1667, 0.6667, 0.2367], ["N", 0.3333, 1.0, 0.2367], ["N", 0.1667, 0.1667, 0.2367], ["N", 0.3333, 0.5, 0.2367], ["N", 0.5, 0.8333, 0.2367], ["N", 0.5, 0.3333, 0.2367], ["N", 0.6667, 0.6667, 0.2367], ["N", 0.8333, 1.0, 0.2367], ["N", 0.6667, 0.1667, 0.2367], ["N", 0.8333, 0.5, 0.2367], ["N", 0.0, 0.8333, 0.2367], ["N", 1.0, 0.3333, 0.2367], ["H", 0.3333, 1.0, 0.2586], ["H", 0.1667, 0.1667, 0.2586], ["H", 0.3333, 0.5, 0.2586], ["H", 0.5, 0.8333, 0.2586], ["H", 0.6667, 0.6667, 0.2586], ["H", 0.6667, 0.1667, 0.2586], ["H", 0.8333, 0.5, 0.2586], ["H", 0.0, 0.8333, 0.2586], ["H", 1.0, 0.3333, 0.2586], ["Ga", 0.7783, 0.8186, 0.9365], ["Ga", 0.9294, 0.8506, 0.7337], ["O", 0.3662, 0.4137, 0.6855], ["O", 0.6, 0.6611, 0.6942], ["O", 0.0232, 0.7055, 0.8647], ["O", 0.2182, 0.9233, 0.6622], ["O", 0.8183, 0.6895, 0.9611], ["O", 0.5136, 0.4764, 0.7354], ["O", 0.4803, 0.9632, 0.9634], ["O", 0.3567, 0.7734, 0.7674], ["Si", 0.8445, 0.3268, 0.8273], ["Si", 0.8319, 0.178, 0.9246], ["O", 0.1511, 0.1348, 0.8511], ["O", 0.8854, 0.3441, 0.9192], ["O", 0.078, 0.2945, 0.7694], ["O", 0.8475, 0.5139, 0.6836], ["O", 0.9061, 0.3726, 0.7939], ["O", 0.67, 0.8579, 0.9617], ["O", 0.6859, 0.3426, 0.6401], ["Si", 0.3024, 0.6673, 0.8984], ["O", 0.0187, 0.4254, 0.6817], ["Ga", 0.4751, 0.3327, 0.7571], ["O", 0.0541, 0.85, 0.9133], ["O", 0.4491, 0.7919, 0.9101], ["O", 0.8954, 0.0431, 0.7837], ["O", 0.3322, 0.0933, 0.8294], ["Si", 0.9998, 0.5532, 0.6714], ["O", 0.5917, 0.4234, 0.6834], ["O", 0.0508, 0.9107, 0.8168], ["Si", 0.0509, 0.1342, 0.7061], ["Si", 0.2873, 0.4795, 0.9444], ["O", 0.7568, 0.6124, 0.6427], ["O", 0.9976, 0.5742, 0.6372], ["O", 0.6169, 0.6358, 0.9279], ["O", 0.1862, 0.1115, 0.9294], ["O", 0.3211, 0.6484, 0.8651], ["Ga", 0.6518, 0.693, 0.6577], ["O", 0.1839, 0.7088, 0.9055], ["O", 0.7298, 0.8716, 0.6432], ["Si", 0.8835, 0.6148, 0.8459], ["O", 0.1728, 0.1242, 0.6898], ["O", 0.4572, 0.012, 0.7934], ["O", 0.6606, 0.0981, 0.9188], ["O", 0.0026, 0.0259, 0.6396], ["Si", 0.137, 0.8454, 0.6924], ["O", 0.9902, 0.8016, 0.7647], ["O", 0.4223, 0.6949, 0.8147], ["Si", 0.6827, 0.558, 0.9443], ["O", 0.0442, 0.0698, 0.7388], ["O", 0.2231, 0.7665, 0.8158], ["O", 0.4904, 0.5783, 0.6381], ["Si", 0.3474, 0.2359, 0.9299], ["O", 0.8374, 0.1419, 0.6411], ["O", 0.6281, 0.9195, 0.7763], ["O", 0.7793, 0.7877, 0.7954], ["O", 0.9112, 0.1349, 0.9017], ["Si", 0.0427, 0.4188, 0.7738], ["Ga", 0.3107, 0.5343, 0.6644], ["Ga", 0.5373, 0.1924, 0.8056], ["O", 0.9623, 0.9519, 0.9567], ["O", 0.8581, 0.1544, 0.9581], ["Ga", 0.2703, 0.2538, 0.6636], ["O", 0.3589, 0.381, 0.9403], ["O", 0.2548, 0.9379, 0.8741], ["O", 0.7097, 0.2975, 0.9623], ["Si", 0.7561, 0.7991, 0.8671], ["O", 0.4731, 0.0096, 0.6399], ["O", 0.3864, 0.1678, 0.7404], ["Si", 0.1107, 0.4451, 0.7108], ["O", 0.093, 0.2907, 0.7124], ["O", 0.7795, 0.6678, 0.8582], ["O", 0.2537, 0.5181, 0.9137], ["O", 0.3798, 0.6357, 0.9622], ["O", 0.3575, 0.1742, 0.642], ["O", 0.1545, 0.3905, 0.9642], ["Si", 0.4647, 0.7536, 0.8474], ["Ga", 0.2864, 0.1196, 0.8715], ["O", 0.5039, 0.009, 0.7381], ["Si", 0.4907, 0.9285, 0.7682], ["Ga", 0.5049, 0.823, 0.9457], ["Si", 0.3976, 0.0507, 0.7225], ["O", 0.8086, 0.8544, 0.8993], ["O", 0.8515, 0.4551, 0.8465], ["Si", 0.1253, 0.7976, 0.8895], ["O", 0.592, 0.7401, 0.8601], ["O", 0.5329, 0.339, 0.7921], ["Ga", 0.344, 0.9225, 0.8342], ["O", 0.4875, 0.9107, 0.8493], ["O", 0.11, 0.6901, 0.6882], ["Si", 0.3801, 0.0504, 0.659], ["O", 0.2434, 0.916, 0.719], ["O", 0.9008, 0.6465, 0.8119], ["O", 0.4511, 0.1068, 0.6899], ["O", 0.2081, 0.3504, 0.6418], ["Si", 0.168, 0.0702, 0.8206], ["O", 0.1743, 0.1486, 0.7909], ["O", 0.0419, 0.4667, 0.7404], ["Si", 0.0952, 0.9513, 0.9409], ["Si", 0.7201, 0.4658, 0.662], ["Si", 0.7588, 0.8939, 0.774], ["Si", 0.9282, 0.7871, 0.7965], ["Si", 0.8711, 0.028, 0.6543], ["O", 0.68, 0.2128, 0.826], ["Si", 0.5185, 0.4958, 0.7014], ["O", 0.592, 0.4591, 0.9706], ["O", 0.2658, 0.5616, 0.7019], ["O", 0.9277, 0.2582, 0.8425], ["Si", 0.0478, 0.1398, 0.771], ["O", 0.4058, 0.2373, 0.8978], ["O", 0.2876, 0.6507, 0.6412], ["Ga", 0.9039, 0.1128, 0.8635], ["O", 0.7532, 0.486, 0.9253], ["O", 0.8432, 0.9438, 0.8486], ["O", 0.4235, 0.1849, 0.954], ["O", 0.9634, 0.5259, 0.9621], ["Ga", 0.5608, 0.1346, 0.9443], ["O", 0.1795, 0.9151, 0.964], ["O", 0.7716, 0.8529, 0.7414], ["O", 0.1753, 0.5347, 0.7907], ["Si", 0.2915, 0.6911, 0.7975], ["O", 0.9018, 0.048, 0.6887], ["O", 0.9896, 0.8382, 0.6988], ["Si", 0.8391, 0.422, 0.9415]]}, "definitions": "The barrier for holes is the channel's valence edge less the insulator's, and that for electrons is the insulator's conduction edge less the channel's. By our own rule, the glass's valence edge passes over one filled level for every 20 anions, which in oxides usually puts it 0.2 to 0.7 eV under the highest, and with nitrogen can put it further. Its conduction edge passes over up to as many empty levels that are spread over fewer than ten atoms.", "run_times": ["r²SCAN and HSE06 on the channel's crystal (4 atoms): 11 s on 16 vCPUs (Intel Xeon).", "melt, quench and vibrations of the glass with PET-MAD, 6 runs (114 atoms): 1,283 to 2,801 s each on 4 vCPUs (AMD EPYC, Intel Xeon).", "r²SCAN relaxation of the glass in the DFT code, 6 runs (114 atoms): 145 to 784 s each on 16 vCPUs (AMD EPYC, Intel Xeon).", "levels of the glass in the DFT code, once with HSE06 and twice with dielectric-dependent PBE0, 6 runs (114 atoms): 273 to 791 s each on 16 vCPUs (AMD EPYC, Intel Xeon).", "melt and quench of the insulator on the channel with PET-MAD, 10 runs (291 atoms): 973 to 1,853 s each on 16 vCPUs (AMD EPYC, Intel Xeon).", "r²SCAN relaxation of the stack in the DFT code, 10 runs (381 atoms): 405 to 937 s each on 16 vCPUs (AMD EPYC, Intel Xeon)."]}